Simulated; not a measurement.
{"formula": "TiPH", "space_group": "P-6m2", "property": "plasma frequency and Fermi velocity", "method": {"name": "r²SCAN", "program": "The DFT code and BoltzTraP2 26.3.1", "known_error": "In our tests on 28 metals, its plasma frequencies missed the measured ones by 13% in the median and were mostly too high, most of all in the magnets Fe and FeSn, at 1.7 and 2.6 times the measured."}, "notes": ["BoltzTraP2 interpolated the bands from 2940 irreducible k-points. The sums over the Fermi surface are at 300 K, without spin–orbit coupling. The plasma frequency is Drude's, unscreened. All electrons are taken to have one mean free path λ, which isn't calculated. Correlations that make electrons heavier are left out."], "caution": "Some of these results are doubtful; see the notes after them.", "values": {"plasma_frequency_eV": 1.01, "rms_fermi_velocity_1e5_m_per_s": 3.1, "resistivity_times_mean_free_path_1e-16_ohm_m2": 188, "lowest_plasma_frequency_eV": 0.65, "highest_plasma_frequency_eV": 1.15, "resistivity_times_mean_free_path_along_best_axis_1e-16_ohm_m2": 154, "resistivity_times_mean_free_path_along_worst_axis_1e-16_ohm_m2": 337}, "structure": {"cell": {"a": 3.34, "c": 3.309}, "sites": [["Ti", "1a", 0, 0, 0], ["P", "1d", "1/3", "2/3", 0.5], ["H", "1e", "2/3", "1/3", 0]], "relaxed_in": "r²SCAN", "starting_structure": "a calculated one from the Alexandria database"}, "ground_state": {"method": "r²SCAN", "program": "dft", "energy_above_hull_meV_per_atom": 0, "magnetic_order": "none"}, "notes_on_the_results": {"notes": ["The plasma frequency is 1.15 eV in the ab plane and 0.65 along c, with a root mean square of 1.01. On their own k-mesh, these sums have 0.044 states per eV and atom at the Fermi level.", "The resistivity times λ is 154 × 10⁻¹⁶ Ω m² in the ab plane and 337 along c, with a harmonic mean of 188.", "In this method it has few carriers, whose number rests on a slight overlap of the bands, so these figures are only rough."]}, "run_times": {"this_property": ["r²SCAN single point with band energies, 6 runs (3 atoms, 12×12×12 k-mesh): from 8 s (bands at 192 k-points) to 15 s (bands at 1,125 k-points) on 4 vCPUs (Intel Xeon), summing to 61 s.", "r²SCAN single point with band energies (3 atoms, 12×12×12 k-mesh, bands at 2,940 k-points): 10 s on 16 vCPUs (Intel Xeon).", "BoltzTraP2, band interpolation and Boltzmann transport, 4 runs (3 atoms, 2 bands): from 9 s (192 irreducible k-points) to 1.8 min (2,940 irreducible k-points) on 4 vCPUs (AMD EPYC), summing to 2.4 min.", "Together these used 16 vCPU-minutes."]}}